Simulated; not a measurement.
{"formula": "Y2Ni3B6", "space_group": "Cmmm", "property": "magnetic moments under pressure", "method": {"name": "r²SCAN, from cells of slightly less and more volume with the shape and atoms relaxed, at 0 K", "program": "dft", "known_error": "In our tests of r²SCAN on three strongly magnetic metals, the net moment's fall with pressure was within 12% of the measured one in two of them, but three times too small in YFe₂, and in 29 crystals whose d ln m/d ln V was 1 or more, another meta-GGA found no magnetic order in half, and typically differed by a factor of two in the rest."}, "caution": "The crystal's structure or ground state is in some doubt; see the notes after the results.", "values": {"log_moment_slope_with_log_volume": 4.07, "hydrostatic_bulk_modulus_GPa": 195}, "structure": {"cell": {"a": 7.707, "b": 8.642, "c": 3.46}, "sites": [["Y", "4i", 0, 0.2245, 0], ["Ni", "2c", 0.5, 0, 0.5], ["Ni", "4g", 0.2738, 0, 0], ["B", "4h", 0.1134, 0, 0.5], ["B", "8q", 0.2345, 0.351, 0.5]], "relaxed_in": "r²SCAN", "starting_structure": "a calculated one, made by putting other elements into a structure from the Materials Project or the Crystallography Open Database and relaxing it with the learned potential PET-OMat"}, "ground_state": {"method": "r²SCAN", "program": "dft", "energy_above_hull_meV_per_atom": 8, "magnetic_order": "ferromagnetic"}, "notes_on_the_results": {"notes": ["With 2% less and more volume (steps of 0.02 in ln V), and the shape and atoms relaxed, in the same magnetic order, the pressure changes by +4.05 and −3.73 GPa, which is a bulk modulus of 195 GPa. Each 1% of volume changes a by 0.34%, b by 0.29% and c by 0.38%.", "The integral of the spin density's size, which is 0.07 μB per atom, changes by −8.92% when squeezed and by +7.34% when stretched, so d ln m/d ln V is 4.07. The net moment changes by −0.046 and +0.036 μB per formula unit.", "The remaining notes are on the crystal's structure and ground state.", "DFT often gives a metal weak moments that the real one lacks, so this one's may not be real."]}, "run_times": {"this_property": ["r²SCAN relaxation in a fixed cell, 6 runs (11 atoms, 784 k-points, spin-polarised): from 15 s (1 step) to 28 s (4 steps) on 16 vCPUs (AMD EPYC), summing to 2.3 min."]}}